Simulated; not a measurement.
{"formula": "SrGeOS2", "space_group": "P2_12_12_1", "property": "electronic permittivity and Born charges", "method": {"name": "HSE06 perturbation theory, with the ions held, on the structure from r²SCAN", "program": "dft", "known_error": "In our tests of HSE06 on 19 crystals without moments, the electronic permittivity was typically 2% from the measured one, and at worst 35% too low."}, "notes": ["The indices and the reflectance, at normal incidence, hold well below the gap and above the vibrations, and the polarisability is by Clausius and Mossotti's relation. A single permittivity is a mean over directions, and the single index and the reflectance follow from the mean electronic permittivity. The principal indices are listed lowest first, and the birefringence is their spread.", "Tensors have x along a and y in the plane of a and b, and a Born tensor is that of the atom at its site's listed position, with a row for each direction of the field. An element's sites are numbered in the structure's order.", "The structure's stability wasn't tested in HSE06.", "The remaining notes are on the crystal's structure and ground state.", "The gap in r²SCAN is typically 20 to 30% too narrow, by our tests."], "caution": "Some of these results are doubtful; see the notes after them.", "structure": {"cell": {"a": 4.69, "b": 8.106, "c": 12.205}, "sites": [["Sr", "4a", 0.1114, 0.0799, 0.1434], ["Ge", "4a", 0.2392, 0.3436, 0.5687], ["O", "4a", 0.022, 0.823, 0.0372], ["S", "4a", 0.0909, 0.4158, 0.0312], ["S", "4a", 0.1086, 0.2622, 0.7299]], "relaxed_in": "r²SCAN", "starting_structure": "a guess, made by putting other elements into another crystal's structure, and relaxing or resizing it with learned potentials"}, "values": {"electronic_permittivity": 3.8, "refractive_index": 1.95, "principal_refractive_indices": [1.876, 1.971, 1.998], "birefringence": 0.122, "reflectance_below_the_gap": 0.104, "electronic_polarisability_Å3_per_formula_unit": 13.4, "electronic_permittivity_tensor": [[3.52, 0, 0], [0, 3.99, 0], [0, 0, 3.88]], "born_charges_e": [{"site": "Sr", "mean": 2.54, "tensor": [[2.46, 0.16, -0.14], [-0.11, 2.68, 0.03], [0.04, 0.38, 2.49]]}, {"site": "Ge", "mean": 3.05, "tensor": [[2.68, -0.13, 0.18], [0.51, 3.34, 0.04], [-0.39, -0.2, 3.15]]}, {"site": "O", "mean": -2.25, "tensor": [[-2.33, 0.69, -0.98], [0.71, -2.37, 0.38], [-0.86, 0.19, -2.06]]}, {"site": "S1", "mean": -1.71, "tensor": [[-1.36, -0.11, -0.11], [-0.29, -2.18, -0.14], [-0.12, -0.12, -1.6]]}, {"site": "S2", "mean": -1.63, "tensor": [[-1.44, 0, 0.16], [-0.02, -1.47, -0.04], [0.31, 0.04, -1.98]]}]}, "ground_state": {"method": "r²SCAN", "program": "dft", "energy_above_hull_meV_per_atom": 0, "magnetic_order": "none"}, "notes_on_the_results": {"notes": ["Those differ slightly, which adds to the error of any difference between the runs, and can by itself fail a check.", "The field's k-mesh was a little too coarse. So HSE06's response is corrected by two thirds of the change that r²SCAN shows from that mesh to a converged one, since HSE06's electronic permittivity changed by about that share in our tests. Uncorrected, the mean electronic permittivity is 3.75."]}, "run_times": {"this_property": ["HSE06 single point (20 atoms, 6 k-points): 17 s on 16 vCPUs (AMD EPYC).", "HSE06 DFPT permittivity and Born charges with their ground state (20 atoms, 6 k-points): 9.3 min on 16 vCPUs (AMD EPYC).", "r²SCAN DFPT permittivity and Born charges with their ground state (20 atoms, 6 k-points): 2.4 min on 4 vCPUs (AMD EPYC).", "r²SCAN DFPT permittivity and Born charges with their ground state (20 atoms, 24 k-points, further k-points of its own for the field's response): 25 s on 16 vCPUs (AMD EPYC).", "Together these used 2.8 vCPU-hours."]}}